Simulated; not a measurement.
{"formula": "Pb2(HF2)(PF6)F2", "space_group": "P-1", "property": "band gap", "method": {"name": "HSE06, without phonons or spin–orbit coupling, but for the values that name the coupling", "program": "dft", "known_error": "In our tests on ten halides of Tl or Pb, HSE06 without spin–orbit coupling missed the measured gap by 0.3 eV on average, either way."}, "notes": ["The change that spin–orbit coupling makes to the gap is from HSE06 made self-consistent with it.", "In our tests on five halides of Tl or Pb, HSE06's gap with the coupling was 0.4 to 1.0 eV narrower than the measured one.", "Coordinates of k are in the reciprocal axes of the conventional cell."], "values": {"band_gap_eV": 6.97, "gap_type": "direct", "valence_top_at": "zone-boundary point k = (0, 0.5, 0)", "conduction_bottom_at": "zone-boundary point k = (0, 0.5, 0)", "least_direct_gap_eV": 6.97, "band_gap_with_spin_orbit_eV": 6.3, "gap_type_with_spin_orbit": "indirect", "least_direct_gap_with_spin_orbit_eV": 6.47}, "structure": {"cell": {"a": 4.527, "b": 4.704, "c": 8.717, "alpha": 86.41, "beta": 76.56, "gamma": 81.91}, "sites": [["Pb", "2i", 0.3289, 0.5304, 0.3093], ["P", "1a", 0, 0, 0], ["H", "1f", 0.5, 0, 0.5], ["F", "2i", 0.073, 0.1007, 0.1599], ["F", "2i", 0.1565, 0.2634, 0.9011], ["F", "2i", 0.2126, 0.5209, 0.5842], ["F", "2i", 0.3253, 0.797, 0.963], ["F", "2i", 0.392, 0.0253, 0.3936]], "relaxed_in": "r²SCAN+rVV10", "starting_structure": "a calculated one from the Materials Project"}, "ground_state": {"method": "r²SCAN+rVV10", "program": "dft", "energy_above_hull_meV_per_atom": 0, "band_gap_eV": 6.05, "band_gap_with_spin_orbit_eV": 5.39, "magnetic_order": "none"}, "run_times": {"this_property": ["HSE06 single point with band energies, 2 runs (14 atoms): 12 s (24 k-points, bands at 2 k-points) and 16 s (32 k-points, bands at 6 k-points) on 16 vCPUs (AMD EPYC).", "HSE06+SOC single point with band energies (14 atoms, 24 k-points, bands at 2 k-points): 70 s on 16 vCPUs (AMD EPYC).", "Together these used 26 vCPU-minutes."]}}